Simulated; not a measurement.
{"material": "amorphous SiO₂/largely crystalline HfO₂ with an oxide layer of 50% Al and 50% P", "family": "dipole layers between amorphous silica and largely crystalline hafnia", "design": {"dopant": "P", "codopant": "Al", "share": 50}, "added_cations_1e14_per_cm2": {"Al": 3.63, "P": 3.63}, "method": "Learned potentials made this structure. NEP89 quenched the two films, and PET-MAD relaxed them, and then, with every mass set to 25 u, melted the middle of the stack at 5000 K, held it at 3200 K for 4.5 ps, cooled it to 1400 K in 9 ps and then to 100 K, and relaxed it. r²SCAN at 500 eV (PAW, Γ point, dipole correction) then relaxed it for up to 12 steps, towards 0.12 eV/Å. Atoms tagged 0 stayed where the potentials put them, and those tagged 2 moved as one body. The undoped stacks' and crystalline oxides' values were calculated beforehand in the DFT code, with the same PAW files. A threshold shift is the vacuum step of a blank, which is the same stack with a layer of HfO₂, less this stack's. In trials with P alone, no chain of bonds joined the silica to the hafnia in 3 of 16 cells. The shift of such a cell is that of two separate faces with the oxide between them, and not of a bonded gate stack.", "check_against_measurements": "This method missed its check: for six elements, differences between mean shifts were 0.32 V off, where 0.25 was allowed and predicting no change gives 0.44. That supports a large change's direction, and not its size. The other quantities are unchecked. Measured with Al alone, in other stacks: +40 mV for each 10¹⁴/cm² (Suarez-Segovia et al., IEEE Electron Device Letters), and +0.12 V for 0.56 nm of its oxide (Zheng et al., IEEE Transactions on Electron Devices, 2022). No measured shift was compared for P.", "limits": "There is no silicon channel, gate metal or fixed charge, and the layer was put at the interface by hand. The potentials have no explicit long-range electrostatics. PET-MAD's energies favour large dipoles more than r²SCAN's do, so it probably exaggerates differences between layers. The slab's free faces can set its gap. The melt's height is fixed by an assumed volume for each oxide, which the added thickness mostly repeats.", "note": "This is one small glass. Its step scatters from glass to glass by 0.6 to 1.2 V, depending on the layer, so only the mean of many is a prediction. A state's shares are as the DFT code divides it among the atoms, and another division would give other shares.", "zero_of_the_shifts": "The blank only adds HfO₂ to HfO₂, which should shift nothing, yet its vacuum step lies 0.26 ± 0.05 V from that of the stack with no layer, for an unknown cause. So the zero of these shifts is unsure by about that much, and those from the blank were mostly more negative than the measured ones. This layer's mean shift is negative from the blank and positive from the stack with no layer, so the calculation doesn't show which way it moves a threshold.", "threshold_shift_of_all_cells_V": {"mean": -0.025, "standard_error": 0.11, "cells": 124, "mean_from_the_stack_with_no_layer": 0.246}, "r2SCAN": {"vacuum_step_hafnia_less_silica_eV": -1.478, "slab_gap_eV": 4.119, "highest_filled_state_shares": {"O": 0.96, "Si": 0.0, "Hf": 0.04, "P": 0.0, "Al": 0.0}, "lowest_empty_state_shares": {"O": 0.39, "Si": 0.0, "Hf": 0.6, "P": 0.01, "Al": 0.0}, "threshold_shift_V": -0.351, "largest_force_left_eV_per_angstrom": 0.052, "dopants": {"Al": {"effective_coordination_number": 4.08, "oxygen_bond_angstrom": 1.787, "share_of_its_oxygens_on_Si": 0.31, "share_of_its_oxygens_on_Hf": 0.38}, "P": {"effective_coordination_number": 3.98, "oxygen_bond_angstrom": 1.537, "share_of_its_oxygens_on_Si": 0.06, "share_of_its_oxygens_on_Hf": 0.56}}, "Si_O_Si_bridges": 44, "oxygens_on_one_Si": 8, "O_O_bonds": 0}, "structure_from_the_learned_potentials": {"cell_angstrom": [10.5, 10.5, 29.0], "elements": "O O Si O O Si O O O O Si Si O Si O O Si Si Si O Si O O O Si Si O O O O Si Si O O O O Si O O O O O Si O Si Si O Si O O O O Si O O O O O O O O Si O Si Si Si O O Si O O O O O Hf O O O O O O Hf Hf Hf Hf O Hf Hf O O O O O O O Hf O Hf O O O O O O Hf O Hf Hf O O Hf O Hf O O O O O Hf Hf Hf O O Hf O O O Hf O O O Hf Hf O O Hf O O O O Hf Hf O O P O O O O O O P P O Al O O Al P O O O O Al Al O O O", "tags": "100111001101111001110010100101000110100000010100001100010110011111110101211221212111122111112222212112211222112221221111111122221112212212112222111111111111111111111111", "positions_angstrom": [[10.014, 5.473, 10.836], [4.109, 6.675, 7.244], [1.584, 4.051, 7.767], [9.035, 9.456, 12.087], [7.28, 5.403, 10.849], [0.971, 4.719, 10.716], [2.352, 7.379, 5.491], [8.678, 5.124, 7.384], [3.426, 2.033, 10.081], [8.886, 3.263, 9.451], [1.629, 8.667, 6.211], [8.631, 5.075, 11.695], [1.073, 9.916, 12.958], [1.825, 8.734, 9.473], [7.252, 0.889, 11.342], [1.655, 8.47, 7.838], [7.398, 9.168, 8.3], [3.963, 7.423, 14.411], [8.517, 10.499, 10.914], [3.272, 3.172, 12.696], [3.836, 0.393, 6.069], [2.869, 3.189, 7.299], [3.517, 7.109, 12.902], [0.127, 3.354, 7.603], [3.261, 6.6, 11.372], [7.943, 5.652, 6.02], [7.91, 9.407, 5.2], [0.5, 8.747, 10.486], [6.96, 10.434, 7.38], [2.788, 7.672, 10.242], [5.672, 6.67, 7.664], [6.789, 10.482, 5.759], [5.194, 10.15, 5.519], [2.469, 10.201, 9.58], [6.032, 9.27, 12.007], [5.534, 3.272, 6.425], [0.13, 8.931, 12.072], [0.074, 8.82, 5.723], [6.182, 8.06, 8.359], [6.534, 6.389, 6.332], [7.602, 4.289, 5.148], [2.514, 9.981, 5.817], [3.943, 3.288, 6.07], [5.124, 0.017, 9.86], [9.007, 8.393, 5.926], [5.768, 0.213, 11.333], [3.984, 0.674, 7.674], [2.973, 6.073, 6.238], [8.116, 2.613, 7.051], [3.692, 1.853, 5.315], [0.624, 3.171, 11.087], [1.691, 4.588, 9.285], [9.042, 3.619, 7.899], [3.614, 4.779, 5.416], [7.008, 1.477, 5.115], [4.701, 6.129, 10.852], [8.846, 6.849, 5.373], [2.079, 5.508, 11.586], [8.707, 3.443, 11.946], [8.65, 8.45, 7.524], [5.913, 5.393, 8.632], [3.735, 0.65, 9.27], [9.689, 1.08, 10.694], [9.596, 2.693, 10.812], [4.15, 2.616, 11.451], [5.801, 5.103, 10.266], [8.628, 5.87, 13.059], [5.255, 3.656, 10.801], [7.038, 2.917, 5.885], [8.032, 9.594, 9.693], [1.665, 5.462, 6.989], [4.855, 1.29, 12.102], [0.468, 6.024, 23.879], [6.576, 1.862, 16.345], [10.213, 0.759, 19.15], [8.108, 7.765, 21.87], [5.388, 0.77, 22.065], [7.36, 5.237, 16.337], [8.153, 2.514, 23.824], [5.32, 8.242, 14.432], [0.463, 2.524, 23.884], [6.865, 9.136, 13.778], [5.382, 9.468, 17.934], [3.383, 7.701, 19.685], [5.061, 4.244, 19.489], [0.461, 9.527, 23.885], [6.86, 4.265, 23.452], [9.92, 7.807, 19.558], [9.481, 9.648, 20.245], [5.07, 7.462, 18.4], [4.591, 2.115, 14.903], [3.234, 9.071, 17.979], [8.108, 4.263, 21.866], [8.152, 9.51, 23.83], [5.387, 4.27, 22.062], [1.61, 7.775, 23.456], [0.138, 0.772, 22.068], [3.334, 0.863, 19.541], [2.858, 7.781, 21.869], [3.986, 2.669, 20.178], [6.844, 8.584, 16.776], [8.108, 0.762, 21.872], [5.387, 7.773, 22.064], [9.501, 2.451, 20.162], [7.042, 0.851, 19.821], [0.136, 7.775, 22.069], [4.272, 2.521, 22.351], [6.859, 7.766, 23.455], [5.274, 0.857, 18.793], [2.767, 1.371, 17.521], [1.608, 0.775, 23.459], [8.157, 6.009, 23.825], [9.524, 2.519, 22.353], [6.717, 2.982, 19.772], [5.711, 2.518, 23.879], [2.904, 9.526, 23.829], [8.302, 1.073, 18.242], [4.082, 9.512, 20.254], [8.433, 4.216, 19.736], [1.655, 8.257, 17.125], [8.899, 8.854, 16.468], [1.404, 7.509, 19.148], [0.306, 1.454, 17.248], [6.788, 6.672, 17.661], [2.859, 4.273, 21.866], [2.909, 6.025, 23.82], [2.906, 2.528, 23.828], [9.526, 6.019, 22.353], [4.409, 6.222, 15.501], [9.471, 5.94, 20.246], [4.128, 5.886, 20.227], [9.522, 9.522, 22.356], [6.857, 0.765, 23.456], [6.784, 5.414, 19.236], [5.715, 6.019, 23.876], [4.276, 6.022, 22.347], [6.816, 9.492, 19.368], [0.138, 4.27, 22.068], [8.641, 7.334, 18.063], [10.408, 9.179, 17.914], [1.613, 4.272, 23.454], [4.271, 9.522, 22.354], [5.71, 9.518, 23.882], [2.858, 0.779, 21.872], [8.784, 4.59, 16.348], [8.786, 0.119, 15.732], [1.564, 10.155, 15.985], [2.488, 6.261, 17.108], [1.802, 1.962, 15.223], [6.398, 0.469, 14.309], [0.244, 7.656, 13.128], [5.581, 1.124, 15.46], [1.64, 1.145, 16.504], [9.709, 5.523, 15.562], [3.108, 2.886, 14.424], [9.173, 4.459, 17.849], [2.658, 8.128, 15.072], [1.204, 8.943, 14.405], [3.515, 5.333, 16.452], [4.898, 10.489, 16.212], [4.439, 4.709, 17.543], [8.818, 3.161, 15.813], [1.485, 0.316, 19.635], [9.549, 6.772, 14.214], [8.318, 1.6, 16.507], [0.153, 8.036, 15.598], [2.914, 4.294, 15.532], [8.332, 8.018, 14.64]]}, "structure_after_r2SCAN": {"cell_angstrom": [10.5, 10.5, 29.0], "elements": "O O Si O O Si O O O O Si Si O Si O O Si Si Si O Si O O O Si Si O O O O Si Si O O O O Si O O O O O Si O Si Si O Si O O O O Si O O O O O O O O Si O Si Si Si O O Si O O O O O Hf O O O O O O Hf Hf Hf Hf O Hf Hf O O O O O O O Hf O Hf O O O O O O Hf O Hf Hf O O Hf O Hf O O O O O Hf Hf Hf O O Hf O O O Hf O O O Hf Hf O O Hf O O O O Hf Hf O O P O O O O O O P P O Al O O Al P O O O O Al Al O O O", "tags": "100111001101111001110010100101000110100000010100001100010110011111110101211221212111122111112222212112211222112221221111111122221112212212112222111111111111111111111111", "positions_angstrom": [[9.997, 5.518, 10.728], [4.109, 6.675, 7.244], [1.584, 4.051, 7.767], [9.016, 9.589, 12.06], [7.256, 5.489, 10.846], [0.962, 4.778, 10.689], [2.352, 7.379, 5.491], [8.678, 5.124, 7.384], [3.436, 2.093, 9.992], [8.862, 3.303, 9.451], [1.629, 8.667, 6.211], [8.636, 5.167, 11.637], [1.086, 10.109, 12.772], [1.805, 8.789, 9.44], [7.216, 1.019, 11.22], [1.655, 8.47, 7.838], [7.398, 9.168, 8.3], [4.061, 7.635, 14.26], [8.483, 10.602, 10.86], [3.302, 3.352, 12.516], [3.836, 0.393, 6.069], [2.869, 3.189, 7.299], [3.594, 7.232, 12.789], [0.127, 3.354, 7.603], [3.241, 6.649, 11.314], [7.943, 5.652, 6.02], [7.91, 9.407, 5.2], [0.442, 8.84, 10.377], [6.96, 10.434, 7.38], [2.765, 7.734, 10.21], [5.672, 6.67, 7.664], [6.789, 10.482, 5.759], [5.194, 10.15, 5.519], [2.436, 10.258, 9.567], [6.131, 9.377, 11.976], [5.534, 3.272, 6.425], [0.124, 9.087, 11.955], [0.074, 8.82, 5.723], [6.182, 8.06, 8.359], [6.534, 6.389, 6.332], [7.602, 4.289, 5.148], [2.514, 9.981, 5.817], [3.943, 3.288, 6.07], [5.088, 0.012, 9.847], [9.007, 8.393, 5.926], [5.757, 0.286, 11.29], [3.984, 0.674, 7.674], [2.973, 6.073, 6.238], [8.116, 2.613, 7.051], [3.692, 1.853, 5.315], [0.612, 3.242, 11.104], [1.723, 4.59, 9.286], [9.042, 3.619, 7.899], [3.614, 4.779, 5.416], [7.008, 1.477, 5.115], [4.632, 6.074, 10.786], [8.846, 6.849, 5.373], [2.019, 5.618, 11.579], [8.7, 3.542, 11.94], [8.65, 8.45, 7.524], [5.913, 5.393, 8.632], [3.719, 0.672, 9.253], [9.679, 1.159, 10.678], [9.583, 2.77, 10.818], [4.173, 2.676, 11.344], [5.809, 5.113, 10.244], [8.692, 6.018, 12.96], [5.354, 3.63, 10.721], [7.038, 2.917, 5.885], [8.032, 9.631, 9.68], [1.665, 5.462, 6.989], [4.793, 1.331, 12.04], [0.558, 6.321, 23.587], [6.685, 2.117, 16.114], [10.323, 1.037, 18.889], [8.198, 8.063, 21.579], [5.478, 1.067, 21.774], [7.529, 5.488, 16.049], [8.243, 2.811, 23.533], [5.397, 8.474, 14.319], [0.553, 2.822, 23.592], [6.992, 9.364, 13.734], [5.478, 9.74, 17.663], [3.49, 7.974, 19.407], [5.179, 4.518, 19.242], [0.551, 9.824, 23.594], [6.951, 4.562, 23.16], [10.004, 8.089, 19.309], [9.565, 9.94, 19.975], [5.194, 7.722, 18.112], [4.692, 2.457, 14.716], [3.344, 9.318, 17.708], [8.198, 4.56, 21.575], [8.243, 9.808, 23.539], [5.478, 4.567, 21.77], [1.7, 8.073, 23.165], [0.228, 1.069, 21.776], [3.435, 1.153, 19.255], [2.948, 8.078, 21.578], [4.084, 2.952, 19.902], [6.947, 8.903, 16.492], [8.198, 1.059, 21.58], [5.478, 8.07, 21.772], [9.595, 2.735, 19.88], [7.145, 1.128, 19.535], [0.226, 8.072, 21.778], [4.362, 2.818, 22.06], [6.949, 8.063, 23.163], [5.374, 1.134, 18.521], [2.85, 1.644, 17.251], [1.698, 1.072, 23.168], [8.248, 6.307, 23.534], [9.614, 2.816, 22.062], [6.827, 3.25, 19.512], [5.802, 2.815, 23.587], [2.994, 9.824, 23.538], [8.421, 1.294, 17.942], [4.184, 9.792, 19.965], [8.534, 4.496, 19.447], [1.746, 8.504, 16.91], [9.023, 9.133, 16.256], [1.495, 7.793, 18.924], [0.386, 1.7, 16.973], [6.888, 6.945, 17.329], [2.949, 4.57, 21.574], [2.999, 6.322, 23.529], [2.996, 2.825, 23.536], [9.616, 6.316, 22.061], [4.512, 6.428, 15.34], [9.562, 6.219, 19.964], [4.256, 6.18, 19.952], [9.612, 9.819, 22.065], [6.947, 1.062, 23.165], [6.895, 5.666, 18.883], [5.805, 6.316, 23.584], [4.366, 6.319, 22.056], [6.913, 9.765, 19.096], [0.228, 4.567, 21.776], [8.721, 7.613, 17.807], [10.508, 9.465, 17.692], [1.703, 4.57, 23.163], [4.361, 9.819, 22.063], [5.801, 9.815, 23.591], [2.949, 1.076, 21.581], [8.932, 4.801, 16.086], [8.823, 0.338, 15.38], [1.656, 10.398, 15.748], [2.58, 6.501, 16.935], [1.87, 2.196, 14.962], [6.44, 0.736, 14.08], [0.323, 7.815, 12.977], [5.66, 1.419, 15.231], [1.723, 1.39, 16.244], [9.918, 5.713, 15.358], [3.172, 3.146, 14.238], [9.301, 4.65, 17.585], [2.754, 8.356, 14.895], [1.307, 9.177, 14.22], [3.574, 5.556, 16.259], [4.946, 10.799, 15.976], [4.486, 4.898, 17.325], [8.939, 3.384, 15.526], [1.593, 0.57, 19.347], [9.652, 6.944, 14.051], [8.426, 1.828, 16.205], [0.255, 8.289, 15.415], [2.931, 4.558, 15.324], [8.425, 8.15, 14.526]]}, "run_times": ["melt and quench of 2 cells with the learned potential PET-MAD, 64 runs (168 atoms): 2,604 to 7,128 s each on 4 vCPUs (AMD EPYC, Intel Xeon).", "r²SCAN relaxation, 127 runs (168 atoms): 114 to 1,436 s each on 16 vCPUs (AMD EPYC, Intel Xeon).", "HSE06 single point, 4 runs (168 atoms): 409 to 771 s each on 16 vCPUs (AMD EPYC, Intel Xeon)."]}